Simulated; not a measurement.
{"formula": "LiBa2NpO6", "space_group": "C2/m", "property": "refractive index and optical absorption", "method": {"name": "r²SCAN by independent particles, moved to HSE06's gap, without excitons, local fields, phonons or spin–orbit coupling", "program": "dft", "known_error": "In our tests on 54 crystals with direct gaps over 1.2 eV, it missed the refractive index measured below the gap by 3% on average, while Abbe numbers were about a quarter too high, and absorption near the edge was often only half the measured."}, "notes": ["The onsets share the error of HSE06's gap. In our three tests on gaps that end in an empty f level, HSE06 without spin–orbit coupling lay 0 to 1.1 eV above the measured optical gap.", "Coordinates of k are in the reciprocal axes of the conventional cell.", "The remaining notes are on the crystal's structure and ground state.", "Where empty 5f levels set the gap, that in r²SCAN can be far narrower than a hybrid functional's, and we haven't tested it against measurement.", "With spin–orbit coupling a gap in r²SCAN is usually too narrow, so it needn't be nearer the real one than the gap without."], "caution": "Some of these results are doubtful; see the notes after them.", "values": {"refractive_index_at_long_wavelengths": 2.05, "electronic_permittivity": 4.2, "refractive_index_at_589_nm": 2.11, "birefringence_at_long_wavelengths": 0.005, "birefringence_at_589_nm": 0.005, "abbe_number": 23, "onset_of_direct_absorption_at_1_per_μm_eV": 3.79, "onset_above_band_gap_eV": 0.82, "onset_of_direct_absorption_at_10_per_μm_eV": 4.11, "direct_absorption_at_589_nm_per_μm": 0, "efficiency_of_an_ideal_solar_cell_0.5_μm_thick_by_direct_absorption_percent": 1.4}, "structure": {"cell": {"a": 10.261, "b": 5.919, "c": 5.943, "beta": 125.39}, "sites": [["Li", "2a", 0, 0, 0], ["Ba", "4i", 0.2505, 0, 0.7507], ["Np", "2d", 0, 0.5, 0.5], ["O", "4i", 0.2604, 0, 0.2869], ["O", "8j", 0.0134, 0.2603, 0.7525]], "relaxed_in": "r²SCAN", "starting_structure": "a calculated one from the Alexandria database"}, "ground_state": {"method": "r²SCAN", "program": "dft", "energy_above_hull_meV_per_atom": 0, "magnetic_order": "none"}, "notes_on_the_results": {"notes": ["Every transition is moved up by 1.76 eV, which makes the least direct gap 2.97 eV, as in HSE06. That is also its band gap, to within 0.02 eV.", "The transition across r²SCAN's least direct gap, at a point near k = (0, 0.58, 0), is forbidden or nearly so: its Kane energy 2|p|²/m is under 0.01 eV. No transition at that point up to 3.0 eV higher has a mean Kane energy of 1 eV.", "Direct absorption that is under 1 per μm, but can still matter in a thick piece, begins at the least direct gap of 2.97 eV.", "Some polarisation reaches 1 per μm at 3.71 eV, and at 3.81 eV all of them do, a spread of 0.10 eV. The first polarisation lies along b and the last at 6° from c, 90° apart. In between, the strongest absorption falls back to 1.1 per μm, at 3.80 eV.", "Up to 10 eV, the mean ε₂, smoothed by 0.1 eV, has peaks of 4.0 at 4.8 eV, 6.3 at 7.2 eV, 5.1 at 8.7 eV and 5.2 at 9.2 eV.", "Sunlight (AM1.5G) offers 2.1 mA/cm² above the band gap of 2.96 eV, of which a film 500 nm thick on a mirror, with no reflection at its front, absorbs 0.6. With only the radiative loss of a perfect absorber with that gap, a film's efficiency would be 1.4%. That is as uncertain as the absorption near the edge.", "The shift exceeds the gap that it corrects, so the strength of the absorption near the edge is uncertain. With an empty 5f shell, the real absorption can begin far under HSE06's gap. UO₃'s begins about 1 eV under it (Wei et al., Chem. Sci. 16, 6744, 2025), and uranyl salts absorb from 2.5 eV (Skrodzki et al., Sci. Rep. 8, 11629, 2018), though our HSE06 gives UO₂F₂ a gap of 5.0 eV. If p, d or f levels of Np form a band edge, spin–orbit coupling mixes them, which can brighten a weak or forbidden transition, though not one that parity forbids, and can shrink the spread between polarisations. r²SCAN misplaces the f levels of Np, so the transitions from or to them are unreliable.", "Spin–orbit coupling, which is left out, narrows the least direct gap by 0.35 eV, and may move the onsets by as much. The Abbe number would be lower, with the edge so near to blue light. A solar cell's efficiency could be far from this one."]}, "run_times": {"this_property": ["HSE06 single point with band energies (10 atoms, 5×5×5 k-mesh, bands at 11 k-points): 2.2 min on 16 vCPUs (AMD EPYC).", "r²SCAN single point with independent-particle optics, 2 runs (10 atoms, 5×5×5 k-mesh): 16 s (1 k-point for the optics, 36 empty bands) and 15 min (54 empty bands, k·p interpolation between the k-points) on 4 vCPUs (Intel Xeon).", "Together these used 94 vCPU-minutes."]}}